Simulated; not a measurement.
{"formula": "Ba8IrAu2", "space_group": "C2/m", "property": "orbital make-up of the electronic states", "method": {"name": "r²SCAN, with Löwdin's projections of the states", "program": "our DFT code", "known_error": "In our tests on 61 crystals, our DFT code and VASP agreed within 0.05 eV on a centre and 1 point on a share nine times in ten, but another choice of orbitals often changes a share by 10 to 60% of itself, and typically moves a centre by 0.1 eV, or by 0.3 for an early metal's d and 0.7 for a metal's p."}, "notes": ["Our DFT code projects the states on free atoms' orbitals, made orthogonal by Löwdin's method, and our own script averages over energy, so counts and shares are approximate.", "A shell's centre is the mean energy of the middle 80% of its filled states, over all its element's atoms, and its marks are the means around their 10% and 90% points. Its count includes its share of the bonds, so a formally empty shell has one too.", "Energies are from the Fermi level, and states are counted down to −12 eV, or −17 for Ba 5p. A shell may have gaps between its marks, so its centre is a mean and needn't be a level. Weight in a distant band can pull a mark far out, and the centre too.", "Densities of states are of both spins, and are converged to about 5%, except beside narrow peaks and in dips. Those at the Fermi level are averaged over about 0.1 eV, so beside a steep edge they take in its tail.", "The rest of the states lies in shells that aren't named, such as most elements' outer s, or in no orbital, as between the atoms. Most metals' empty p shells aren't projected on, so their neighbours' counts and shares take in part of that weight.", "The empty d shell of Ba is projected on for the shares, and not for the counts.", "The d shell of Ba is wide enough to take in part of the neighbours' states, so its weight at the Fermi level can be too high.", "These states are calculated without spin–orbit coupling, which would split Au 5d, Ba 5p and Ir 5d."], "caution": "The crystal's structure or ground state is in some doubt; see the notes after the results.", "structure": {"cell": {"a": 15.807, "b": 9.345, "c": 7.89, "beta": 109}, "sites": [["Ba", "4i", 0.121, 0, 0.7692], ["Ba", "4i", 0.3751, 0, 0.2609], ["Ba", "8j", 0.1213, 0.2278, 0.2467], ["Ir", "2a", 0, 0, 0], ["Au", "4i", 0.258, 0, 0.5247]], "relaxed_in": "r²SCAN", "starting_structure": "a calculated one from the Alexandria database"}, "values": {"filled_shells": {"Ba 5p": {"electrons_per_atom": 6.0, "centre_eV": -14.39, "lower_mark_eV": -15.0, "upper_mark_eV": -14.1}, "Ir 5d": {"electrons_per_atom": 8.9, "centre_eV": -1.88, "lower_mark_eV": -2.0, "upper_mark_eV": -1.6}, "Au 5d": {"electrons_per_atom": 9.8, "centre_eV": -4.77, "lower_mark_eV": -4.8, "upper_mark_eV": -4.7}}, "states_at_the_fermi_level_per_eV_per_atom": 0.63, "mean_states_per_eV_per_atom_in_ranges_from_the_fermi_level": {"−1.5 to 0 eV": 0.66, "−0.3 to 0 eV": 0.66, "0 to 0.3 eV": 0.65, "0 to 1.5 eV": 1.47}, "shares_at_the_fermi_level_percent": {"Ba 5d": 73, "Ir 5d": 2, "Au 5d": 1, "the rest": 25}, "states_at_the_fermi_level_per_eV_per_atom_of_its_element": {"Ba 5d": 0.63, "Ir 5d": 0.12, "Au 5d": 0.02}}, "ground_state": {"method": "r²SCAN", "program": "our DFT code", "energy_above_hull_meV_per_atom": 18, "magnetic_order": "none"}, "notes_on_the_results": {"notes": ["Within 1.5 eV of the Fermi level the density of states, per eV and atom and averaged over about 0.1 eV, is highest (2.00) at +0.95 eV. Within 1.5 eV of the Fermi level it is lowest (0.17) at −1.15 eV.", "The remaining notes are on the crystal's structure and ground state.", "Started from a learned potential's guess instead, DFT relaxes the crystal into another form, with space group C2/m and 47.92 Å³ per atom, which is 4 meV per atom lower."]}, "run_times": {"this_property": ["Our DFT code, r²SCAN single point with density of states, 2 runs (11 atoms, 5×5×5 k-mesh, 9×9×9 k-mesh for the density of states): 72 to 77 s each on 16 vCPUs (AMD EPYC).", "Of these, the runs added for the analysis of the shells (methods run: r²SCAN) used 19 vCPU-minutes.", "Of these, the runs added for the analysis of the Fermi level (methods run: r²SCAN) used 21 vCPU-minutes.", "A calculation may also rest on runs that weren't added for it."]}}